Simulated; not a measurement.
{"formula": "Fr2LiGdAt6", "space_group": "Fm-3m", "property": "refractive index and optical absorption", "method": {"name": "r²SCAN+rVV10 by independent particles, moved to HSE06's gap, without excitons, local fields, phonons or spin–orbit coupling", "program": "dft", "known_error": "We have no test on magnets, and in our tests on 54 other crystals with direct gaps over 1.2 eV, it missed the refractive index measured below the gap by 3% on average."}, "notes": ["In a magnet one shift for all transitions is crude, and those within an ion's own shell, which colour many such crystals, are missing. If p, d or f levels of At form a band edge, spin–orbit coupling mixes them, which can brighten a weak or forbidden transition, though not one that parity forbids. r²SCAN+rVV10 misplaces the f levels of Gd, so the transitions from or to them are unreliable.", "The onsets rest on HSE06's gap, which is too narrow in such halides, and leave out excitons, which lower a real edge and so take back part of that error. In our tests on five, that gap lay from 1.5 eV under the measured edge of absorption to 0.3 above it.", "The remaining notes are on the crystal's structure and ground state.", "Nearly all the compounds of At and Fr from which the hull is built are copies of like elements' compounds, so a missing competing phase is likelier than usual.", "Spin–orbit coupling, left out unless a result names it, is strong in At. In our r²SCAN tests it raised four astatides' formation energies by 0.2 eV per At atom, lowered KAtF₄'s by as much, and narrowed the astatides' gaps by up to 0.9 eV.", "The gap in r²SCAN+rVV10 is typically 20 to 30% too narrow, by our tests.", "With spin–orbit coupling a gap in r²SCAN+rVV10 is usually too narrow, so it needn't be nearer the real one than the gap without.", "r²SCAN+rVV10 can choose the wrong magnetic order, or give one to a crystal that really has none."], "caution": "Some of these results are doubtful; see the notes after them.", "structure": {"cell": {"a": 12.26}, "sites": [["Fr", "8c", 0.25, 0.25, 0.25], ["Li", "4a", 0, 0, 0], ["Gd", "4b", 0.5, 0.5, 0.5], ["At", "24e", 0.2462, 0, 0]], "relaxed_in": "r²SCAN+rVV10", "starting_structure": "a guess, made by putting other elements into another crystal's structure, with its cell estimated from like compounds, by learned potentials and a fit to DFT's volumes"}, "values": {"refractive_index_at_long_wavelengths": 2.02, "electronic_permittivity": 4.08, "refractive_index_at_589_nm": 2.09, "abbe_number": 19, "onset_of_direct_absorption_at_1_per_μm_eV": 3.43, "onset_above_band_gap_eV": 0.07, "onset_of_direct_absorption_at_10_per_μm_eV": 4.42, "direct_absorption_at_589_nm_per_μm": 0, "efficiency_of_an_ideal_solar_cell_0.5_μm_thick_by_direct_absorption_percent": 1.4}, "ground_state": {"method": "r²SCAN+rVV10", "program": "dft", "energy_above_hull_meV_per_atom": 5, "magnetic_order": "antiferromagnetic", "kind_of_order_is_decided_in_this_method": false}, "notes_on_the_results": {"notes": ["Every transition is moved up by 1.24 eV, which makes the least direct gap 3.36 eV, as in HSE06. That is also its band gap.", "The transition across r²SCAN+rVV10's least direct gap is forbidden or nearly so: its Kane energy 2|p|²/m is under 0.01 eV. The first transition at that point whose mean Kane energy is 1 eV or more lies 1.04 eV higher.", "The polarisations' onsets lie close together: their spread, from where one reaches 1 per μm to where all do, is 0.02 eV.", "Up to 10 eV, the mean ε₂, smoothed by 0.1 eV, has peaks of 4.2 at 5.7 eV and 7.5 at 7.4 eV.", "The order of its spins splits polarisations that the given structure makes alike, so the spread of the onsets is unsure, and the birefringence may owe something to that order.", "Spin–orbit coupling, which is left out, narrows the band gap by an estimated 0.62 eV, and may move the onsets by as much. The Abbe number would be lower, with the edge so near to blue light. A solar cell's efficiency could be far from this one.", "The remaining notes are on the crystal's structure and ground state.", "The magnetic order is undecided, since the lowest states are too close to rank with confidence. The spins lie 8.7 Å or more apart and hardly couple, so they would be paramagnetic at all but the lowest temperatures.", "The ground state's band edges weren't searched for again with spin–orbit coupling, so its gap with that may be too wide."]}, "run_times": {"this_property": ["HSE06 single point (20 atoms, 4 k-points, spin-polarised): 52 s on 32 vCPUs (Intel Xeon).", "r²SCAN+rVV10 single point with independent-particle optics, 2 runs (20 atoms, 64 k-points, spin-polarised): 4.1 min (1 k-point for the optics, 71 empty bands) and 92 min (174 empty bands, k·p interpolation between the k-points) on 16 vCPUs (Intel Xeon).", "Together these used 26 vCPU-hours."]}}